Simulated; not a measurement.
{"formula": "Cr2VO6", "space_group": "Pbcn", "property": "magnetic ground state among collinear orders", "method": {"name": "r²SCAN+U (U = 1 eV on Cr and 1 eV on V)", "program": "dft", "known_error": "On oxides and halides with a U in our tests, it told rightly whether a magnet has a net moment or is an antiferromagnet in 158 of 184, missed measured ordered moments by 0.3 μB on average, and gave an order to 10 of 11 that really have none. Its competing phases and elements may have used any of our builds. Put on one zero, their energies agreed within 0.13 meV per atom in nine of ten, but about one magnetic run in fifty ended in another state."}, "notes": ["The moments are spins alone, and a site's is that within a sphere whose radius is about 0.4 of its atom's shortest bond.", "A label such as O1 counts that element's sites, in the structure's order.", "The polarisation is averaged over about 0.1 eV."], "caution": "Some of these results are doubtful; see the notes after them.", "structure": {"cell": {"a": 13.641, "b": 5.348, "c": 5.033}, "sites": [["Cr", "8d", 0.1751, 0.144, -0.0093], ["V", "4c", 0, 0.6663, 0.25], ["O", "8d", 0.0716, 0.3872, 0.0574], ["O", "8d", 0.0926, 0.1173, 0.6696], ["O", "8d", 0.2412, 0.1268, 0.3276]], "relaxed_in": "r²SCAN+U (U = 1 eV on Cr and 1 eV on V)", "starting_structure": "a calculated one from the Materials Project"}, "values": {"magnetic_order": "ferromagnetic", "kind_of_order_is_decided_in_this_method": false, "net_moment_μB_per_formula_unit": 5.0, "magnetisation_T": 0.63, "site_moments_μB": {"Cr": 2.08, "V": 0.16, "O1": -0.04, "O3": -0.12}, "spin_polarisation_at_fermi_level_percent": 100, "whole_band_gap_of_the_insulating_spin_eV": 2.43, "list_of_orders": [{"order": "parallel spins", "energy_meV_per_magnetic_atom": 0}, {"order": "spins opposed in none of the Cr–Cr pairs at 2.95 Å, none at 3.37 Å, none at 3.43 Å and 1/3 at 5.03 Å", "energy_meV_per_magnetic_atom": 1.3}, {"order": "spins opposed in half of the Cr–Cr pairs at 2.95 Å, none at 3.37 Å, half at 3.43 Å and 1/6 at 5.03 Å", "energy_meV_per_magnetic_atom": 61}, {"order": "spins opposed in half of the Cr–Cr pairs at 2.95 Å, half at 3.37 Å, none at 3.43 Å and 1/6 at 5.03 Å", "energy_meV_per_magnetic_atom": 69}, {"order": "spins opposed in all of the Cr–Cr pairs at 2.95 Å, none at 3.37 Å, all at 3.43 Å and 1/3 at 5.03 Å", "energy_meV_per_magnetic_atom": 120}]}, "ground_state": {"method": "r²SCAN+U", "program": "dft", "energy_above_hull_meV_per_atom": 72}, "notes_on_the_results": {"notes": ["By their coarse meshes of k-points, the list's energies can be several meV off.", "Another structure of this formula, one from the Materials Project in space group P4_2/mnm, lies 33 meV per atom below the crystal.", "The magnetic order is undecided, since the lowest states are too close to rank with confidence. One of them has opposed spins and no net moment, and the values are for another. The pairs that O bridges at over 140° are Cr–O–V at 3.73 Å (164°) and 3.90 Å (157°).", "This is the lowest state found from 68 collinear starts. The list's distances and energies, per Cr, are from rougher runs with fewer k-points, on the structure relaxed from parallel spins. With the two compared states relaxed and with the full k-points, the best other state lies 1.2 meV per Cr higher. The list leaves out further states, from +81 up.", "The electrons with a U may settle in several states, and this is the lowest that a search found in this cell.", "The ground state's Fermi level lies about 0.3 eV below a gap of about 0.5 eV, with 4 holes between them for every 36 atoms. It is a half-metal, with its gap in the minority spin.", "The crystal comes out as a metal with its U, which suits insulators: a U favours moments, and an order of charges or orbitals that would open a gap can be missed."]}}